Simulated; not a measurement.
{"formula": "HfSe3", "space_group": "P2_1/m", "property": "point defect", "of": {"defect": "Cl on Se's site", "site": ["Se", "2e", 0.7372, 0.25, 0.4469]}, "method": {"name": "HSE06 supercell at one k-point, with the atoms held where r²SCAN+rVV10 left them after a search in PBEsol, and corrected for its size", "program": "VASP 6.6.1, with our DFT code for the band gap and the permittivities, and pydefect 0.10.1 for the correction", "known_error": "Twenty donors' levels were 0.13 eV from measured ones on average, but the eight deeper than 0.1 eV were 0.3 off and the worst 1.2."}, "notes": ["Charges from +1 to −3 were calculated, in a supercell of 48 atoms whose images lie 10.3 Å apart. There, at one mean-value k-point, away from Γ, VASP relaxed 18 defect structures with PBEsol, and then, with r²SCAN+rVV10, the best at each charge that the defect held. A relaxation stops, often at its first step in the second functional, once it is predicted to gain under 4 meV more in the first or 8 meV in the second, and that gain is counted. One that runs out of steps may have up to 50 meV left. The size correction (after Kumagai and Oba) uses a static permittivity of 6.7 to 16.5 by axis. Of three sites it is on the one that is lowest at a charge of +1, by 0.84 and 0.87 eV in PBEsol. Its other charges were started only there, and on another site its levels may differ.", "A DX centre isn't ruled out, since the search has missed that deep state of charge −1 in other such donors. Only the nearest neighbours are listed, so longer bonds may be left out.", "A shallow level's depth isn't the hybrid's own, since the model takes its mass and permittivity from the study in r²SCAN.", "The remaining notes are on the crystal's structure and ground state.", "With spin–orbit coupling a gap in r²SCAN+rVV10 is usually too narrow, so it needn't be nearer the real one than the gap without."], "caution": "The crystal's structure or ground state is in some doubt; see the notes after the results.", "structure": {"cell": {"a": 5.404, "b": 3.726, "c": 9.464, "beta": 97.66}, "sites": [["Hf", "2e", 0.214, 0.25, 0.3435], ["Se", "2e", 0.047, 0.25, 0.8259], ["Se", "2e", 0.6117, 0.25, 0.8307], ["Se", "2e", 0.7372, 0.25, 0.4469]], "relaxed_in": "r²SCAN+rVV10", "starting_structure": "a calculated one from the Materials Project"}, "values": {"host_band_gap_eV": 0.94, "stable_charges": [1, 0], "transition_levels": [{"charges": "+1/0", "above_valence_band_eV": 0.9, "below_conduction_band_eV": 0.04, "kind": "shallow donor"}]}, "ground_state": {"method": "r²SCAN+rVV10", "program": "our DFT code", "energy_above_hull_meV_per_atom": 0, "magnetic_order": "none"}, "notes_on_the_results": {"notes": ["VASP then ran HSE06 on two of the defect's structures and on the perfect cell, with the atoms held. Those are the states that were stable in r²SCAN or might become so, and the hybrid hasn't tested any other charge. The valence-band top is the perfect cell's highest level, moved by r²SCAN's step from its k-point to the true top, and the gap of 0.9 eV is HSE06's by our DFT code. These values leave out spin–orbit coupling, which narrows the ground state's gap by 0.11 eV.", "As the Fermi level rises through the gap, the defect's charge goes from +1 to 0. (+1/0) is shallow: no deeper state of its electron was found, and a hydrogen-like model with a calculated band mass of 0.42 free-electron masses binds it by roughly 0.041 eV. No negative state was found to be stable in the gap.", "Counting from the valence-band top, the study from r²SCAN+rVV10's energies, in the same gap, has (+1/0) shallow, about 0.041 eV from the conduction-band bottom by a hydrogen-like model.", "At a charge of +1, it has 4 Hf at 2.68 to 2.98 Å, where Se had 4 Hf at 2.71 to 2.88 Å.", "The remaining notes are on the crystal's structure and ground state.", "At its size, the gap in r²SCAN+rVV10 is typically 20 to 40% too narrow, by our tests, and can be under half the real one."]}, "run_times": {"this_property": ["Our DFT code, r²SCAN single point, 2 runs (8 atoms): 7 s (48 k-points) and 14 s (210 k-points) on 4 vCPUs (AMD EPYC).", "Our DFT code, r²SCAN single point with band energies (8 atoms, 126 k-points, bands at 191 k-points): 7 s on 16 vCPUs (AMD EPYC).", "Our DFT code, r²SCAN single point with band energies, 3 runs (8 atoms): from 10 s (126 k-points, bands at 19 k-points) to 12 s (126 k-points, bands at 24 k-points) on 4 vCPUs (AMD EPYC), summing to 33 s.", "Our DFT code, HSE06 single point with band energies (8 atoms, 80 k-points, bands at 4 k-points): 2.0 min on 16 vCPUs (Intel Xeon).", "Our DFT code, r²SCAN DFPT Γ-point phonons, permittivity and Born charges with their ground state (8 atoms, 126 k-points, 840-point k-mesh for the density and further k-points of its own for the field's response): 11 min on 16 vCPUs (AMD EPYC).", "pydefect, finite-size charge corrections, 19 runs: 2 to 3 s each on 4 vCPUs, summing to 41 s.", "Its runs, timed or not, include those on the perfect crystal, and the semilocal search for the defect's structures."]}}